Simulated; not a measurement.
{"formula": "CeRu4P12", "space_group": "Im-3", "property": "relaxed structure and ground state", "method": {"name": "revPBE", "program": "dft", "in_general": "The crystal is relaxed with density functional theory in a plane-wave PAW code, using revPBE, a GGA functional, with spin. DFT starts from a learned potential's guess (PET-MAD or PET-OMat) where that lies near the starting structure, and from the starting structure too where the guess goes far. A few collinear magnetic orders are tried wherever a moment survives, and the relaxation keeps the starting symmetry unless such an order lowers it. All this is at 0 K, for perfectly ordered crystals, without zero-point energy, spin–orbit coupling, a Hubbard U or long-range dispersion forces."}, "notes": ["Ce's 4f electrons are in the valence. Functionals often place such levels poorly, and we haven't tested revPBE on them."], "values": {"volume_Å3_per_atom": 15.72, "density_g_per_cm3": 5.69, "formation_energy_eV_per_atom": -0.667, "band_gap_eV": 0.17, "least_direct_gap_eV": 0.17, "magnetic_order": "none"}, "structure": {"cell": {"a": 8.115}, "sites": [["Ce", "2a", 0, 0, 0], ["Ru", "8c", 0.25, 0.25, 0.25], ["P", "24g", 0, 0.1439, 0.3558]], "relaxed_in": "revPBE", "starting_structure": "a calculated one from the Materials Project", "before_relaxation": {"space_group": "Im-3", "cell": {"a": 8.055}, "sites": [["Ce", "2a", 0, 0, 0], ["Ru", "8c", 0.25, 0.25, 0.25], ["P", "24g", 0, 0.1433, 0.3565]]}}, "notes_on_the_results": {"notes": ["Relaxed CeRu₄P₁₂: space group Im-3, 17 atoms in the primitive cell, 15.72 Å³ per atom, 5.69 g/cm³", "Neighbours: Ce has 12 P at 3.11 Å and 8 Ru at 3.51 Å. Ru has 6 P at 2.37 Å and 2 Ce at 3.51 Å [RuP₆ octahedron, angles 82 to 98°]. P has 2 P at 2.34 Å, 2 Ru at 2.37 Å and 1 Ce at 3.11 Å.", "Formation energy: −0.667 eV per atom, from fcc Ce (space group Fm-3m), hcp Ru (space group P6_3/mmc) and black P (space group Cmce; measured enthalpies usually start from red P or else from white P, which lies higher).", "Magnetism: no moments. No lower state came from starting with parallel or opposed spins.", "Band gap (revPBE): 0.17 eV, direct, at Γ."]}, "run_times": {"this_calculation": ["revPBE single point, 7 runs: from 2 s (17 atoms, 4×4×4 k-mesh, light settings) to 16 s (17 atoms, 4×4×4 k-mesh, spin-polarised, light settings) on 4 vCPUs (AMD EPYC), summing to 65 s.", "revPBE single point, 2 runs (spin-polarised, light settings): 20 s (17 atoms, 4×4×4 k-mesh) and 25 s (34 atoms, 32 k-points) on 16 vCPUs.", "revPBE relaxation (17 atoms, 5×5×5 k-mesh, 5 steps): 45 s on 4 vCPUs (Intel Xeon).", "revPBE single point with band energies, 2 runs (17 atoms, 5×5×5 k-mesh): 10 s (bands at 16 k-points) and 16 s (bands at 35 k-points) on 4 vCPUs (Intel Xeon).", "Together these used 21 vCPU-minutes."]}}